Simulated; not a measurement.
{"formula": "FeCoZnGe", "space_group": "I-4m2", "property": "Bader charges", "method": {"name": "r²SCAN, with Bader's analysis of the density", "program": "our DFT code", "known_error": "In our tests on over 100 crystals, our DFT code's and VASP's mean charges of an element differed by 0.01 e in the median, and by about 0.3 e at most, in perchlorates, where our DFT code's match a calculation with all the electrons."}, "notes": ["A Bader charge is not an oxidation state: in a salt it's usually smaller, and in an alloy it also counts how the atoms share the space.", "Our own script averages the atoms' charges, and gives any maximum of the density on a bond between two like atoms of a non-metal or metalloid to those atoms.", "Electrons between the atoms, as in an electride, count as an atom's unless the density has a maximum there.", "The remaining notes are on the crystal's structure and ground state.", "r²SCAN puts the magnetic metals Cr, Fe and Co too low in energy beside many of their compounds, so one that has been made can seem unstable, most of all where that element is among its competing phases.", "r²SCAN can give a metal moments that are too large, or that the real one lacks, and can choose the wrong order."], "structure": {"cell": {"a": 3.892, "c": 6.359}, "sites": [["Fe", "2a", 0, 0, 0], ["Co", "2b", 0, 0, 0.5], ["Zn", "2c", 0, 0.5, 0.25], ["Ge", "2d", 0, 0.5, 0.75]], "relaxed_in": "r²SCAN", "starting_structure": "a calculated one from the Open Quantum Materials Database"}, "values": {"mean_charges_e": {"Fe": 0.17, "Co": -0.19, "Zn": 0.23, "Ge": -0.2}, "mean_basin_volumes_Å3": {"Fe": 11.2, "Co": 11.8, "Zn": 10.9, "Ge": 14.2}}, "ground_state": {"method": "r²SCAN", "program": "our DFT code", "energy_above_hull_meV_per_atom": 181, "magnetic_order": "antiferromagnetic"}, "notes_on_the_results": {"notes": ["The remaining notes are on the crystal's structure and ground state.", "The crystal's relaxation began in space group F-43m with 4 atoms in the primitive cell, and didn't keep that symmetry."]}, "run_times": {"this_property": ["Our DFT code, r²SCAN single point with Bader charges (8 atoms, 968 k-points, spin-polarised): 2.6 min on 4 vCPUs (Intel Xeon)."]}}